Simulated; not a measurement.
{"film": "NiAl", "face": "NiAl(100)", "precursor": "Ni(Me-amd)2", "co_reactants": ["Al(CH3)2Cl", "H2"], "abbreviations": {"HMe-amd": "N,N'-dimethylacetamidine, C4H10N2", "Me-amd": "N,N'-dimethylacetamidinate, C4H9N2"}, "about": "A calculated cycle of thermal atomic layer deposition (ALD), in growth on one face of the film itself, so it says nothing of nucleation on another material. Its values are calculated, and use a measurement only where they say so. The precursor and the process may never have been tried, and volatility wasn't calculated. * marks an adsorbed species, (g) a gas and (s) a solid. Formulas show which atoms are joined, and no multiple bonds.", "caveat": "In rev-vdW-DF2's tests of this slab with Cl, CO and an adatom, a finer k-mesh than the energies' moved an energy of adsorption by up to 0.02 eV (1.4%), a wider cell (where the site was the same) by 0.007 eV (0.4%), and more held layers by 0.03 eV (1.9%), where the percentages are of those energies' mean size.", "series": ["Thermal ALD on NiAl(100) with Al(CH3)2Cl and then H2, in which the metal's precursor changes", "Thermal ALD on NiAl(100) from Ni(Me-amd)2, in which the co-reactant changes", "Thermal ALD from Ni(Me-amd)2 and Al(CH3)2Cl and then H2, in which the film or its face changes"], "conditions": "Ni(Me-amd)2 at 10 Pa for 2 s, then Al(CH3)2Cl at 100 Pa for 10 s, then H2 at 100 Pa for 10 s, each followed by 5 s in vacuum. Single Al(CH3)2Cl units are in equilibrium with larger molecules, which are taken to land as such units with no barrier.", "method": {"slab": "The slab was cut from the crystal at rev-vdW-DF2's lattice (a = 2.881 Å), and is 8.6 Å thick, with its lowest 57% of atoms held and Al outermost. In rev-vdW-DF2 its surface energy is 26% above that of the lowest face that was tried, (110), at chemical potentials midway between those of the film's equilibria with its two neighbouring solids.", "dft": "Plane-wave PAW DFT in our DFT code. Each adsorbed fragment and each step was calculated alone on a slab about 11 to 14 Å wide. Learned potentials proposed poses and paths, and rev-vdW-DF2 gave the structures and the adsorbates' harmonic vibrations. r²SCAN+rVV10, optB88-vdW and RPBE are single points on those. optB88-vdW is close kin to rev-vdW-DF2, so their agreement shows little. RPBE has no dispersion, and can leave a molecule unbound on those structures, which acts as a false barrier to its landing, so its kinetics means little for bulky precursors.", "network": "The steps were listed by rule: the loss of each ligand, the scissions of small fragments, chosen transfers of H and of ligands, and the ways to volatile products. A step outside that list may be faster. A metal complex or silane that any of our cycles doses is taken only in the pose in which it lands, even where a step makes it on the face. Some have a form that is lower by 0.2 to about 2 eV, so such a step can be far too slow. A larger ligand breaks down only by the one or two routes that a rough search with the learned potential PET-MAD found easiest, and takes H in one order. That choice matters: for one Ru precursor, adding other cycles' carbon fragments cut the growth 7 to 600 times, and the precursor's own deposition thousands of times. The co-reactant by itself runs on all this cycle's steps, which depend on the precursor's ligands, so its own deposit, and whether growth counts as self-limited, can differ greatly between cycles on one face.", "rates": "Harmonic transition-state theory, on the adsorbates' own modes less a saddle's lowest, with those under 50 cm⁻¹ raised to that, and ideal gases with their full entropy. There's no tunnelling, and equivalent paths count once. Diffusion and a molecule's landing in its adsorbed state are assumed to have no barrier. An atom joins or leaves a solid, with no barrier, as a bare adatom. On a flat face a lone one usually lies well above the solid, so the last ligand may leave more easily at a real step or island. A metal atom can also do so with one of the face's O, as at a kink, and in a further run with one halogen. Either can give etching, which may or may not be real. Where DFT's layers of a compound film's own elements, or of Al or Zn, gather into islands, atoms also pass straight between those and the solids, which can speed etching as well as growth, though a step's values are a lone adatom's. Other atoms first have to leave theirs.", "simulation": "Our own mean-field rate equations, with 15 sites a nm² and nothing fitted to measurements, ran from the clean face for up to 100 cycles. Residues can go on building up for thousands, so even a growth that isn't marked as still changing may later fall, or stop. By-products never return, one with a metal, Si or B but no C or H leaves no faster than its vapour pressure in that functional allows (where it isn't also a reactant, and the calculated solids and 100 Pa of O2 can make it up; RPBE's is often many powers of ten above the others', and can give false etching), and the face keeps its structure. In a cycle, residues stay on top and block the face, and a solid that their chemical potentials favour is only noted. The precursor was also run by itself, on the steps that all its cycles on this face share, and once more with its metal's carbides, nitrides, oxides and phosphides free to grow and one atomic layer of the film within reach. Any carbon of its own can also become graphite, with no barrier, in a third such run, and in no other. In those three its own O, and its N except on a nitride, are crowded as its other fragments are. No other solid has a surface of its own, so the model can miss the growth of an oxide that ends a real window. The cycles ended sooner only where they repeated exactly, or were very slow to integrate. Any others are marked as still changing if their deposit varied by over 5% plus 0.005 atoms a nm² in the last 30, unless they swing. A swing's mean can depend on the time steps. The metal and each calculated compound of the film's two elements can grow, with no barrier to nucleation or to mixing, though a bare metal atom reaches a compound only through its pure solid, and one atomic layer of the earlier film can react in each cycle, or in the whole of a reactant's run by itself. Many windows rest on that depth. Bare foreign adatoms that are under 1e-20 a site name no solid, unless the face also holds islands of them, or bare carbon chains.", "crowding": "A fragment's binding weakens as in DFT's layers of it, or of one with the same two or more atoms other than H, and steeply beyond the densest, which a small cell can make too sharp for a large ligand. Any other, and NH3, is raised by the layer's spreading pressure times its van der Waals footprint, and if it's volatile by at most its binding. Any attraction in DFT's layers is left out, unless single atoms gather into islands. A gas with a calculated vapour pressure counts as volatile above 1e-4 Pa, a sharp switch that can itself start or stop the growth. Only this cycle's own layers lend their curves, so another cycle on this face may crowd the same fragment differently. A molecule that may lie on top of the layer takes almost no room, so one that evaporates slowly can pile up past a layer. A metal complex's saddle is raised as its reactants are, and any other by the mean of its two sides. There are no hydrogen bonds between unlike species, so NH3 and H2O are hindered too much. In 5678 of our rev-vdW-DF2 calculations of a fragment or a saddle in a layer of another, made after this rule was chosen, the mean rise was 0.52 eV, and 0.80 eV by this rule, whose mean error was 0.50 eV (77% of the rises' mean size). 40% of those layers were of O, CO, Cl or F, and 75% on pure metals. A full layer can jam, since a step's products need their whole size in it, which can give a false lack of growth. Growth can be very sensitive to those sizes: making one residue 7% smaller cut one cycle's a hundredfold, and giving fragments that differ only in H their own sizes, in place of one, moved some onsets by over 200 K, in several functionals alike. The model also assumes that H crowds only H, that bare metal atoms crowd only each other, that a co-reactant's own O, N, halogen, Si, B, Al or Zn species crowd only each other (but for O beside a halide or oxide precursor), and that all the rest crowd each other. In DFT's layers those groups do crowd each other. The assumption stands in for a real layer's defects and for reactions on top of it, so the groups' amounts can add up to more than a real face holds. One further run has a single group. Where a layer was calculated in two cells, and its lone fragment binds more strongly in the wider one than in the narrower, that gain is left out, as is any smaller repulsion."}, "checks_against_measurements": ["This model missed our pass mark against published processes (70% of each outcome right, and temperatures within 50 K, better than guessing their median and 75% in order). So did an earlier version, whose cases guided its changes. It ran at its own doses, on flat faces, and is fitted to no case, but wasn't built blind to any. Growth counted, self-limited or not, at any temperature that the paper tried, unless one foreign solid stayed favoured. The figures are rev-vdW-DF2's. Its new cases are too few for a pass. Of 6 processes that grew the metal, it grew it in 3, but all of those are just old cases with one more dose. In 6 that grew an oxide or a nitride, it grew no metal, but nothing else either. Many of the published ones are only upper bounds, and one is disputed. On the old cases, which are no test of the changes, it grew the metal in 19 of the 24 that did (RPBE in 4, and rev-vdW-DF2 in 2 if every adsorbate crowds every other), and wrongly in 3 of the 11 that didn't. It was off by 78 K (16%; +58 K) in 18 lowest reported temperatures of growth, against 47 K for guessing, and by 267 K (50%; +255 K) in 8 of decomposition, or 126 K (24%; +37 K) with graphite, against 86 K. Temperatures outside 50 to 650 °C count as those ends, and without graphite 9 of the 15 precursors didn't decompose below 650 °C. Most of the processes that grew the metal burn the ligands of Ru, Rh or Ir, and none confirms the model's growth from a chloride, or of a silicide or an aluminide.", "The model also missed our pass mark on published processes for Co, Cu, Ni, Pt, W and four nitrides, with no silicide or aluminide among them. They were listed beforehand, but the model was then changed after runs on closely related cycles, and a few weren't calculated. In rev-vdW-DF2 it grew the metal in 13 of 15 that did (7 if every adsorbate crowds every other, and 4 in RPBE), though two of those were only a Cu precursor's own decomposition. The count stayed at 13 until more of nitrogen's steps were added, which made it 14, but that came after these results had been seen, so the gain is no test. It grew the metal in just 2 of 12 more that had been set aside as poorer tests. It grew a conducting nitride in 2 of 10 that did, and only from 450 °C. Of 28 that gave an oxide, another nitride or nothing, it wrongly grew the conductor in 11 (4 with that crowding), and nothing in 14. With O₂ or O₃ as the only co-reactant, all 12 processes of Co, Cu, Ni and W really gave oxides, but it gave the metal in 7. It was off by a mean 122 K (23% of the absolute temperature; +89 K with its sign) in 11 lowest reported temperatures of growth, most of all on the nitrides, against 79 K for guessing their median. In 11 temperatures of decomposition, many only bounds and none on Cu or Ni, it was off by 264 K (51%; +264 K), or 135 K (26%; +84 K) with graphite, against 66 K. Those figures count as 650 °C the 2 that didn't grow below that, and the 7 that didn't decompose (1 with graphite).", "Against the tabulated enthalpies of 26 whole reactions of 12 precursors (halides, carbonyls and RuO₄), for each molecule of precursor, the mean absolute error was 1.57 eV (47% of the mean size) in rev-vdW-DF2, 1.59 (47%) in r²SCAN+rVV10, 1.94 (57%) in optB88-vdW and 1.76 (52%) in RPBE. Every one was too far uphill in every method, so the methods' spread doesn't show this error. VASP repeated three of them in all but RPBE, and was a further 0.05 to 0.36 eV uphill (2% to 13% of the error). In rev-vdW-DF2, 93 differences between them of over 0.3 eV (5.1 on average) were 15% off, and 95% had the right sign. So rev-vdW-DF2 missed our pass mark (0.5 eV and 15%). For 3 that burn two precursors' ligands, the mean absolute error was 5.53 eV (8.9% of the mean size) in rev-vdW-DF2, 4.46 (7.1%) in r²SCAN+rVV10, 5.67 (9.1%) in optB88-vdW and 4.88 (7.8%) in RPBE. So rev-vdW-DF2 missed our pass mark (the same).", "Against 15 barriers of small molecules on Ru, Rh, Ir and NiAl, derived from measurements (three are those of functionals that match molecular beams, one of them RPBE), the mean absolute error was 0.41 eV (46% of the mean size) in rev-vdW-DF2, 0.50 (55%) in r²SCAN+rVV10, 0.35 (39%) in optB88-vdW and 0.16 (18%) in RPBE. On average rev-vdW-DF2 put the 7 from the gas 0.56 eV (77%) too low, the 5 splittings on the surface 0.29 eV (31%) too low and the 3 recombinations 0.28 eV (22%) too high. In rev-vdW-DF2, 29 differences between them of over 0.2 eV (0.87 on average) were 58% off, and 86% had the right sign. So rev-vdW-DF2 missed our pass mark (0.2 eV and 25%, with differences under 50% off and 85% right in sign). RPBE met it. Trends between faces are barely tested. No measured case had a halogen, a precursor or a large ligand, or was on Mo or a silicide.", "Against 9 binding energies of H, O and small molecules on Ru, Rh and Ir, derived from measurements, the mean absolute error was 0.33 eV (29% of the mean size) in rev-vdW-DF2, 0.49 (43%) in r²SCAN+rVV10, 0.33 (29%) in optB88-vdW and 0.29 (25%) in RPBE. In rev-vdW-DF2, all of them were too strong. RPBE's error is mostly that of NH₃ and two alkanes, which it binds too weakly or not at all. In rev-vdW-DF2, 7 differences between them of over 0.2 eV (0.61 on average) were 25% off, and 100% had the right sign. So rev-vdW-DF2 missed our pass mark (0.2 eV and 25%, with differences under 50% off and 85% right in sign). Trends between faces are barely tested. No measured case had a halogen, a precursor or a large ligand, or was on Mo or a compound."], "this_network": {"fragments": 82, "steps": {"with a saddle": 122, "with no saddle on their lowest proposed path": 1, "with an estimated top": 2, "dropped, since a fragment of theirs falls apart by itself": 2, "left out for want of a value": 1}, "layers": 17, "left_out": ["AlCl* + H* → Al* + HCl*"]}, "how_steps_are_given": "Each functional's list is the reaction energy and the barrier (electronic, in eV), and log10 of the rate constant per second at 200, 300 and 400 °C. All are for the bare face, and count from reactants that lie apart, so crowding changes them. A rate is the constant times each reactant's coverage, and a landing's is for one site at its dose's pressure. The bonds and the prefactor are rev-vdW-DF2's, and the prefactor goes with the electronic barrier at 300 °C. The lists of fastest steps rank only scissions, chosen transfers and desorption, and not additions or most other reverse steps, which may be faster.", "cycle": {"simulation": "rev-vdW-DF2's at 50 °C", "outcome": "unlimited growth, off the film's composition, with solid C favoured", "its last cycle's balance for each Ni atom, to two figures, without traces but with side reactions, which an endless supply of gas can make huge": "0.024 NiAl(s) + 1.1 Ni(Me-amd)2(g) + 11 Al(CH3)2Cl(g) → 0.007 Ni5Al3(s) + 0.98 Ni(s) + 5.5 Al(CH3)3(g) + 5.5 Al(CH3)Cl2(g) + 2.1 CH3CHNCH3(g) + 2.1 HCN(g) + 0.96 H2(g) + 0.15 CH4(g)", "doubt": "For its gases to leave at 50 °C, the model's crowding has to weaken their binding: Al(CH3)Cl2's by at least 1.3 eV, CH3CHNCH3's by at least 1.2 eV and HCN's by at least 1.2 eV. On a real face they may stay, or react in another way.", "route": "One closed route along that cycle's net flows, for one unit of Ni. Others run beside it, so its net reaction needn't be the balance. On balance this route takes up no Al(CH3)2Cl and H2.", "net": {"reaction": "Ni(Me-amd)2(g) → Ni(s) + 2 CH3CHNCH3(g) + 2 HCN(g) + H2(g)", "electronic energy, and free energy at 200, 300 and 400 °C with each gas at 1 bar, in eV": {"rev-vdW-DF2": [2.9, -0.43, -1.02, -1.61], "r²SCAN+rVV10": [3.29, -0.03, -0.63, -1.22], "optB88-vdW": [2.8, -0.52, -1.12, -1.7], "RPBE": [1.92, -1.4, -2.0, -2.59]}, "agreement": "The functionals agree on the sign at 300 °C, where they differ by up to 1.37 eV, or 115% of its mean size.", "by_other_methods": {"about": "Enthalpy at 298 K, partly from measurement. The gases and the solid's free atoms are in each method, in Gaussians, with rev-vdW-DF2's vibrations. The atoms condense by their elements' measured enthalpies of sublimation (CRC Handbook, 2000), and a compound forms from its elements in rev-vdW-DF2. It has no spin–orbit coupling, whose lowering of a heavy atom would put deposition further downhill. No rate or simulation uses it. Against the tabulated enthalpies of 12 reductions of gaseous halides and oxides by H₂, the mean absolute error was 0.46 eV (20% of the mean size) in ωB97M-V, 0.55 (23%) in ωB97M(2) and 0.35 (15%) in CCSD(T). So ωB97M-V missed our pass mark (0.5 eV and 15%). On the 26 reactions by which the slabs' methods were checked, the mean absolute error was 0.72 eV (21% of the mean size) in ωB97M-V, 0.85 (25%) in ωB97M(2) and 0.32 (9.4%) in CCSD(T). On the 3 that burn ligands, the mean absolute error was 1.68 eV (2.7% of the mean size) in ωB97M-V, 1.68 (2.7%) in ωB97M(2) and 0.32 (2.1%) in CCSD(T) (on the 1 that gave a value). No scored case had Rh or Ir. The double hybrid ωB97M(2) can break down on Ni and Co complexes: it gives 4.0 eV for Ni(CO)4 → Ni + 4 CO, over twice CCSD(T)'s 1.9. No scored case had Co.", "enthalpy_at_25_°C_eV": {"CCSD(T)": 2.19, "ωB97M-V": 1.89, "ωB97M(2)": 2.66}}}, "doses": [{"dose": "Ni(Me-amd)2", "sum": "Ni(Me-amd)2(g) → Ni(s) + 2 CH3CHNCH3(g) + 2 HCN(g) + H2(g)", "steps": [{"step": "Ni(Me-amd)2(g) → Ni(Me-amd)2*", "rev-vdW-DF2": [0.0, 3.7, 3.7, 3.7], "r²SCAN+rVV10": [-6.67, 0.0, 3.7, 3.7, 3.7], "optB88-vdW": [-6.45, 0.0, 3.7, 3.7, 3.7], "RPBE": [-3.64, 0.0, 3.7, 3.7, 3.7]}, {"step": "Ni(Me-amd)2* → Ni(Me-amd)* + Me-amd*", "rev-vdW-DF2": [10.8, 11.1, 11.4], "r²SCAN+rVV10": [-0.75, 0.27, 10.3, 10.7, 11.0], "optB88-vdW": [-1.07, 0.2, 11.0, 11.3, 11.5], "RPBE": [-0.96, 0.33, 9.7, 10.2, 10.5], "bonds_at_the_saddle": "Ni–C 2.43 Å", "log10_prefactor": 13.1}, {"step": "Ni(Me-amd)* → Ni(CH3NC(CH3)NCH2)* + H*", "rev-vdW-DF2": [-0.15, 7.9, 8.8, 9.5], "r²SCAN+rVV10": [-0.19, 0.5, 9.0, 9.7, 10.2], "optB88-vdW": [-0.19, 0.67, 7.2, 8.2, 8.9], "RPBE": [-0.29, 7.2, 8.2, 9.0], "bonds_at_the_saddle": "C–H 1.61 Å", "log10_prefactor": 14.0}, {"step": "Ni(CH3NC(CH3)NCH2)* → Ni* + CH3NC(CH3)NCH2*", "rev-vdW-DF2": [-0.29, 0.83, 4.5, 5.9, 6.9], "r²SCAN+rVV10": [-0.19, 0.96, 3.1, 4.7, 5.9], "optB88-vdW": [-0.33, 0.82, 4.6, 6.0, 7.0], "RPBE": [-0.46, 0.96, 3.0, 4.7, 5.9], "bonds_at_the_saddle": "Ni–C 2.70 Å", "log10_prefactor": 13.2}, {"step": "Ni* → Ni(s)", "reaction_energy_eV": {"rev-vdW-DF2": 0.21, "r²SCAN+rVV10": -0.05, "optB88-vdW": 0.28, "RPBE": 0.38}}, {"step": "Me-amd* → CH3CNCH3* + CH3N*", "times": "2", "rev-vdW-DF2": [-0.27, 0.28, 10.9, 11.4, 11.7], "r²SCAN+rVV10": [-0.2, 0.25, 11.2, 11.6, 11.9], "optB88-vdW": [-0.37, 0.26, 11.1, 11.5, 11.8], "RPBE": [-0.44, 0.2, 11.7, 12.1, 12.3], "bonds_at_the_saddle": "N–C 1.98 Å", "log10_prefactor": 13.8}, {"step": "CH3N* → CH2N* + H*", "times": "2", "rev-vdW-DF2": [-0.05, 0.36, 10.2, 10.7, 11.0], "r²SCAN+rVV10": [-0.11, 0.28, 11.1, 11.4, 11.6], "optB88-vdW": [-0.06, 0.41, 9.7, 10.2, 10.6], "RPBE": [0.09, 0.45, 9.3, 9.9, 10.3], "bonds_at_the_saddle": "C–H 1.63 Å", "log10_prefactor": 13.8}, {"step": "CH2N* → HCN* + H*", "times": "2", "rev-vdW-DF2": [0.68, 7.3, 8.3, 9.1], "r²SCAN+rVV10": [0.67, 7.4, 8.4, 9.1], "optB88-vdW": [-0.27, 0.67, 7.4, 8.4, 9.2], "RPBE": [-0.11, 0.72, 6.9, 8.0, 8.8], "bonds_at_the_saddle": "C–H 1.96 Å", "log10_prefactor": 14.3}, {"step": "CH3NC(CH3)NCH2* + H* → Me-amd*", "rev-vdW-DF2": [0.91, 2.9, 4.5, 5.6], "r²SCAN+rVV10": [0.31, 0.98, 2.1, 3.8, 5.1], "optB88-vdW": [0.21, 2.4, 4.1, 5.3], "RPBE": [0.39, 1.14, 0.4, 2.5, 3.9], "bonds_at_the_saddle": "C–H 1.66 Å", "log10_prefactor": 12.5}, {"step": "CH3CNCH3* + H* → CH3CHNCH3*", "times": "2", "rev-vdW-DF2": [0.19, 0.71, 5.8, 7.2, 8.1], "r²SCAN+rVV10": [0.14, 0.7, 5.9, 7.2, 8.2], "optB88-vdW": [0.25, 0.78, 5.1, 6.5, 7.6], "RPBE": [0.17, 0.61, 6.9, 8.0, 8.8], "bonds_at_the_saddle": "C–H 1.49 Å", "log10_prefactor": 13.4}, {"step": "CH3CHNCH3* → CH3CHNCH3(g)", "times": "2", "rev-vdW-DF2": [2.46, 2.46, -7.3, -2.9, 0.2], "r²SCAN+rVV10": [2.66, 2.66, -9.4, -4.6, -1.3], "optB88-vdW": [2.55, 2.55, -8.3, -3.7, -0.5], "RPBE": [1.4, 1.4, 3.9, 6.4, 8.1], "log10_prefactor": 18.7}, {"step": "HCN* → HCN(g)", "times": "2", "rev-vdW-DF2": [2.45, 2.45, -8.5, -4.0, -0.9], "r²SCAN+rVV10": [2.57, 2.57, -9.7, -5.0, -1.7], "optB88-vdW": [2.52, 2.52, -9.2, -4.6, -1.4], "RPBE": [1.72, 1.72, -0.7, 2.5, 4.6], "log10_prefactor": 17.5}, {"step": "2 H* → H2*", "rev-vdW-DF2": [1.0, 1.2, 0.7, 2.9, 4.5], "r²SCAN+rVV10": [1.13, 1.35, -0.9, 1.6, 3.4], "optB88-vdW": [1.07, 1.28, -0.2, 2.2, 3.9], "RPBE": [0.84, 1.16, 1.1, 3.3, 4.8], "bonds_at_the_saddle": "H–H 0.83 Å", "log10_prefactor": 13.5}, {"step": "H2* → H2(g)", "rev-vdW-DF2": [0.04, 0.04, 11.3, 11.2, 11.1], "r²SCAN+rVV10": [0.03, 0.03, 11.4, 11.3, 11.2], "optB88-vdW": [0.05, 0.05, 11.2, 11.1, 11.0], "RPBE": [0.0, 0.0, 11.7, 11.5, 11.4], "log10_prefactor": 11.5}]}]}, "competing_reactions": {"fastest_steps_of_each_reactant_and_ligand": {"Ni(Me-amd)2*": [{"step": "Ni(Me-amd)2* → Ni(Me-amd)* + Me-amd*", "values": "as above"}, {"step": "Ni(Me-amd)2* → Ni(CH3NC(CH3)NCH2)(Me-amd)* + H*", "rev-vdW-DF2": [4.2, 5.6, 6.7], "r²SCAN+rVV10": [-0.57, 1.0, 3.6, 5.1, 6.2], "optB88-vdW": [-0.7, 0.92, 4.5, 5.9, 6.9], "RPBE": [-0.67, 1.15, 2.1, 3.9, 5.2], "bonds_at_the_saddle": "C–H 1.63 Å", "log10_prefactor": 14.0}, {"step": "Ni(Me-amd)2* + H* → Ni(Me-amd)* + HMe-amd*", "rev-vdW-DF2": [-3.8, -0.9, 1.2], "r²SCAN+rVV10": [-0.56, 1.57, -4.0, -1.1, 1.0], "optB88-vdW": [-0.65, 1.66, -5.0, -1.8, 0.4], "RPBE": [-0.7, 1.58, -4.1, -1.1, 0.9], "bonds_at_the_saddle": "Ni–N 2.03 Å, N–H 1.45 Å", "log10_prefactor": 12.8}, {"step": "Ni(Me-amd)2* → Ni(Me-amd)2(g)", "rev-vdW-DF2": [-43.5, -31.8, -23.6], "r²SCAN+rVV10": [6.67, 6.67, -47.2, -34.9, -26.3], "optB88-vdW": [6.45, 6.45, -44.8, -32.9, -24.6], "RPBE": [3.64, 3.64, -15.0, -8.3, -3.6], "log10_prefactor": 23.8}], "Al(CH3)2Cl*": [{"step": "Al(CH3)2Cl* → Al(CH3)Cl* + CH3*", "rev-vdW-DF2": [-0.46, 0.0, 12.4, 12.3, 12.3], "r²SCAN+rVV10": [-0.4, 0.02, 12.2, 12.2, 12.2], "optB88-vdW": [-0.49, 0.0, 12.4, 12.4, 12.4], "RPBE": [-0.6, 0.0, 12.4, 12.3, 12.4], "bonds_at_the_saddle": "Al–C 2.42 Å", "log10_prefactor": 12.3}, {"step": "Al(CH3)2Cl* → Al(CH3)2* + Cl*", "rev-vdW-DF2": [-0.19, 0.16, 11.1, 11.4, 11.6], "r²SCAN+rVV10": [0.19, 10.8, 11.1, 11.4], "optB88-vdW": [-0.14, 0.17, 11.1, 11.4, 11.6], "RPBE": [-0.27, 0.14, 11.4, 11.6, 11.8], "bonds_at_the_saddle": "Al–Cl 3.12 Å", "log10_prefactor": 12.8}, {"step": "Al(CH3)2Cl* → Al(CH3)2Cl(g)", "rev-vdW-DF2": [1.97, 1.97, -2.6, 0.9, 3.4], "r²SCAN+rVV10": [2.16, 2.16, -4.6, -0.7, 2.0], "optB88-vdW": [2.01, 2.01, -3.0, 0.6, 3.1], "RPBE": [1.07, 1.07, 7.0, 8.8, 10.1], "log10_prefactor": 18.2}], "H2*": [{"step": "H2* → H2(g)", "values": "as above"}, {"step": "H2* → 2 H*", "rev-vdW-DF2": [-1.0, 0.2, 8.2, 8.5, 8.6], "r²SCAN+rVV10": [-1.13, 7.9, 8.3, 8.5], "optB88-vdW": [-1.07, 8.0, 8.3, 8.5], "RPBE": [-0.84, 0.32, 6.9, 7.4, 7.7], "bonds_at_the_saddle": "H–H 0.83 Å", "log10_prefactor": 10.2}], "Me-amd*": [{"step": "Me-amd* → CH3CNCH3* + CH3N*", "values": "as above"}, {"step": "Me-amd* → CH3NC(CH3)NCH2* + H*", "rev-vdW-DF2": [0.69, 6.8, 7.8, 8.6], "r²SCAN+rVV10": [-0.31, 0.67, 6.9, 7.9, 8.7], "optB88-vdW": [-0.21, 0.74, 6.3, 7.4, 8.2], "RPBE": [-0.39, 0.75, 6.1, 7.3, 8.1], "bonds_at_the_saddle": "C–H 1.66 Å", "log10_prefactor": 13.9}], "CH3*": [{"step": "CH3* → CH2* + H*", "rev-vdW-DF2": [-0.2, 1.3, -0.3, 1.8, 3.4], "r²SCAN+rVV10": [-0.18, 1.35, -0.9, 1.4, 2.9], "optB88-vdW": [-0.26, 1.34, -0.7, 1.5, 3.0], "RPBE": [-0.08, 1.41, -1.5, 0.8, 2.5], "bonds_at_the_saddle": "C–H 1.59 Å", "log10_prefactor": 13.2}, {"step": "CH3* → CH3(g)", "rev-vdW-DF2": [2.71, 2.71, -12.1, -7.3, -4.0], "r²SCAN+rVV10": [2.61, 2.61, -11.1, -6.5, -3.3], "optB88-vdW": [2.72, 2.72, -12.2, -7.4, -4.1], "RPBE": [2.31, 2.31, -7.9, -3.9, -1.0], "log10_prefactor": 16.5}]}, "the_precursor_alone": {"about": "One dose and purge of the precursor on the clean face at 400 °C, in rev-vdW-DF2's simulation.", "gases_given_off_less_taken_up_per_nm2": {"HCN(g)": 1100, "CH3CHNCH3(g)": 1100, "H2(g)": 910, "Ni(Me-amd)2(g)": -900, "CH3NC(CH3)NCH2(g)": 670, "CH3(g)": 0.16, "CH4(g)": 0.075}, "left_on_each_nm2": {"CHCN*": 3.6, "C*": 3.2, "N*": 0.056}, "doubt": "For its gases to leave at 400 °C, the model's crowding has to weaken their binding: CH3NC(CH3)NCH2's by at least 1.4 eV. On a real face they may stay, or react in another way.", "one_of_its_routes": "Ni(Me-amd)2(g) → Ni(s) + CH3NC(CH3)NCH2(g) + CH3CHNCH3(g) + HCN(g) + H2(g)", "steps": [{"step": "Ni(Me-amd)2(g) → Ni(Me-amd)2*", "values": "as above"}, {"step": "Ni(Me-amd)2* → Ni(Me-amd)* + Me-amd*", "values": "as above"}, {"step": "Ni(Me-amd)* → Ni(CH3NC(CH3)NCH2)* + H*", "values": "as above"}, {"step": "Ni(CH3NC(CH3)NCH2)* → Ni* + CH3NC(CH3)NCH2*", "values": "as above"}, {"step": "Me-amd* → CH3CNCH3* + CH3N*", "values": "as above"}, {"step": "CH3NC(CH3)NCH2* → CH3NC(CH3)NCH2(g)", "rev-vdW-DF2": [4.25, 4.25, -24.7, -17.0, -11.6], "r²SCAN+rVV10": [4.57, 4.57, -28.1, -19.8, -14.0], "optB88-vdW": [4.35, 4.35, -25.7, -17.8, -12.3], "RPBE": [3.0, 3.0, -11.4, -6.0, -2.2], "log10_prefactor": 20.4}, {"step": "CH3N* → CH2N* + H*", "values": "as above"}, {"step": "CH2N* → HCN* + H*", "values": "as above"}, {"step": "CH3CNCH3* + H* → CH3CHNCH3*", "values": "as above"}, {"step": "CH3CHNCH3* → CH3CHNCH3(g)", "values": "as above"}, {"step": "HCN* → HCN(g)", "values": "as above"}, {"step": "2 H* → H2*", "values": "as above"}, {"step": "H2* → H2(g)", "values": "as above"}, {"step": "Ni* → Ni(s)", "values": "as above"}]}, "by_thermodynamics": {"about": "Each reactant's most favourable overall reaction by itself or with the film, whatever its rate, among the calculated solids and this network's gases, by rev-vdW-DF2's free energy at 300 °C.", "Ni(Me-amd)2": {"reaction": "23/2 NiAl(s) + Ni(Me-amd)2(g) → 5/2 Ni5Al3(s) + 4 AlN(s) + 7/2 C(s) + 9/2 CH4(g)", "electronic energy, and free energy at 200, 300 and 400 °C with each gas at 1 bar, in eV": {"rev-vdW-DF2": [-12.3, -13.9, -14.15, -14.4], "r²SCAN+rVV10": [-12.71, -14.31, -14.57, -14.81], "optB88-vdW": [-13.36, -14.96, -15.22, -15.46], "RPBE": [-10.34, -11.93, -12.19, -12.44]}, "agreement": "The functionals agree on the sign at 300 °C, where they differ by up to 3.03 eV, or 22% of its mean size."}, "Al(CH3)2Cl": {"reaction": "4/3 NiAl(s) + Al(CH3)2Cl(g) → 2/3 Ni2Al3(s) + 1/3 AlCl3(s) + 1/2 C(s) + 3/2 CH4(g)", "electronic energy, and free energy at 200, 300 and 400 °C with each gas at 1 bar, in eV": {"rev-vdW-DF2": [-1.4, -1.21, -1.17, -1.13], "r²SCAN+rVV10": [-1.47, -1.28, -1.24, -1.2], "optB88-vdW": [-1.41, -1.22, -1.18, -1.15], "RPBE": [-0.9, -0.7, -0.67, -0.63]}, "agreement": "The functionals agree on the sign at 300 °C, where they differ by up to 0.57 eV, or 54% of its mean size."}, "H2": "none"}, "decomposition_in_the_gas": {"method": "Single points in Gaussian bases in our DFT code, on PBE0-D3(BJ) structures, for the single steps that a search with the learned potential OrbMol-v2 found likeliest. Saddles have transition-state theory's rates, and bonds that break without one a ceiling, from rejoining at every collision. The rates are for 10 Pa of the vapour in 100 Pa of N2, and are forward ones alone, so less is lost where the products rejoin. Surfaces, chains and routes of several steps aren't counted, and can be far faster. Against 5 measured rates of silanes' and aluminium alkyls' eliminations at high pressure, the rates were off by a mean factor of 18.1 in ωB97M-V, 19.8 in PBE0-D3(BJ) and 86.0 in r²SCAN-D4. As free-energy barriers, in ωB97M-V, 8 differences between them of over 0.2 eV (0.68 on average) were 29% off, and 100% had the right sign. So ωB97M-V missed our pass mark (tenfold, with differences under 50% off and 85% right in sign). No transition metal's rate was checked, nor the slowing at low pressure. These rates aren't in the simulation.", "Ni(Me-amd)2": {"fastest_at_400_°C": "Ni(Me-amd)2 → NiH(Me-amd) + CH3NC(CH3)NCH2", "doubts": ["Some of these results are doubtful; see the notes after them."], "log10 of a ceiling on the calculated channels' forward rate per second at 200, 300 and 400 °C": {"ωB97M-V": [-7.4, -2.3, 1.3], "PBE0-D3(BJ)": [-8.8, -3.4, 0.4], "r²SCAN-D4": [-7.5, -3.5, -0.3], "ωB97M(2)": [-10.5, -4.7, -1.8], "CCSD(T)": [-9.3, -5.1, -1.8]}, "notes_on_the_results": {"doubts": ["The fastest channel, Ni(Me-amd)2 → NiH(Me-amd) + CH3NC(CH3)NCH2, needs a change of spin, so its real rate may be lower by many powers of ten.", "ωB97M-V's energy of Ni(Me-amd)2 → NiH(Me-amd) + CH3NC(CH3)NCH2 is 43 kJ/mol below CCSD(T)'s 326 (both electronic), so the main value is unsure.", "The energy of Ni(Me-amd)2 → NiH(Me-amd) + CH3NC(CH3)NCH2 by ωB97M(2) lies 43 kJ/mol outside the other functionals' 283 to 305 (all electronic). Either side may be wrong."]}}, "Al(CH3)2Cl": {"fastest_at_400_°C": "Al(CH3)2Cl → Al(CH3)Cl + CH3", "doubts": ["Some of these results are doubtful; see the notes after them."], "log10 of a ceiling on the calculated channels' forward rate per second at 200, 300 and 400 °C": {"ωB97M-V": [-21.8, -14.8, -9.9], "PBE0-D3(BJ)": [-19.4, -12.7, -8.2], "r²SCAN-D4": [-18.0, -11.5, -7.2], "ωB97M(2)": [-21.3, -14.4, -9.6], "CCSD(T)": [-20.6, -13.8, -9.1]}, "notes_on_the_results": {"doubts": ["The splitting of Al2(CH3)4Cl2 isn't counted as decomposition. In ωB97M-V, 0.942% of the formula units in 10 Pa are single Al(CH3)2Cl at 100 °C, and 100% at 400 °C. The total lacks their reactions with each other, and the oligomers' own channels."]}}, "H2": {"fastest_at_400_°C": "H2 → 2 H", "log10 of a ceiling on the calculated channels' forward rate per second at 200, 300 and 400 °C": {"ωB97M-V": [-39.8, -31.6, -25.8], "PBE0-D3(BJ)": [-38.0, -30.1, -24.5], "r²SCAN-D4": [-39.4, -31.3, -25.6], "ωB97M(2)": [-39.8, -31.6, -25.8], "CCSD(T)": [-40.2, -31.9, -26.1]}}}}, "simulated_growth": {"about": "Simulated every 25 °C. Growth is the metal's atoms a nm² in the last cycle, and counts from 0.15. It's unlimited, as in chemical vapour deposition, if it's over 30 or if a dose of the precursor by itself still deposits over a quarter as much after 200 to 1,900 s of it, on the shared steps, which lack any traps or routes that this cycle's add. That deposit may then still be changing, by tenfold or more. What one reactant deposits otherwise is named at about that share, and etching is a net loss of the metal. Such rates assume an endless supply of gas. Self-limited growth needn't be saturated, since the cycle may clear the residues that stop a reactant by itself. A window is where growth is self-limited, the metal's share of the deposit is within 9 at.% of the film's, the precursor doesn't go on depositing with its residues, and no foreign solid is named. One is named only if it's favoured at the end of every dose (in unlimited growth, of the precursor's), among the elements and the incomplete set of compounds, nearly all binary, that were calculated. The face also has to hold over one atom a nm² of each of its foreign elements, even if only in whole ligands, so a solid may be favoured within a window too. Of several, the one that gains most for each of its atoms is named, though another may be more stable. Where the cycles swing, and no solid passes that test in all of them, one that passes it in over half of them is named. Wherever growth passed those tests as self-limited, up to five cycles were also run with the precursor's dose 100 times as long, and likewise with that of any co-reactant with Al or Zn. The precursor's part of a deposit is its metal, and that co-reactant's is all the rest. Unless that part was then under 4.5 atoms a nm², or under 7.5 times the usual growth, whole runs followed with the dose 10 and 100 times as long, and one that swings gives its mean. A rise from one length to the next is steep if each usual dose's length adds over 0.15 atoms a nm², and over a quarter of the usual growth. Growth doesn't count as self-limited where that part passes 45 atoms a nm² (80 for the precursor on a metal, with a co-reactant of Si or B, or with one of Al or Zn where the precursor alone deposits under 0.15) with or after a steep rise, even if it then levels off. Where the hundredfold dose gave under 45, but over 13.5 and over 22.5 times the usual growth, a dose 1,000 times as long was run too, which counts only if its own rise is steep. All those runs start from the clean face, which a longer dose can poison sooner, so a rise can be missed. The amounts are given up to 400 °C, and not for the further runs. All four functionals put every checked deposition from a halide, a carbonyl or RuO4 too far uphill, by about half of its enthalpy's mean size, so a lack of growth, or etching, may be false even where they agree.", "doubt": "Any metal from the precursor by itself grows at this compound face's rates, though it would soon cover the face, so such growth may be false. As the precursor lands, a ligand already lets go of much of its hold on the metal, so its binding includes that, and its first barriers aren't those of the whole molecule. Whether a search finds such a form is partly chance, and can make similar precursors' binding differ by over 2 eV. The precursor's carbon has no sink in the model's main runs, so any that stays shuts the face, and limits the growth by assumption. A lack of deposition by the precursor alone, or a window's upper end, is therefore no sign that it's stable. In the other limit, if its carbon can also become graphite with no barrier, which may be too easy, the precursor alone first goes on depositing at 50 °C in rev-vdW-DF2. Only bare C atoms and chains become graphite, so any other fragments can jam the face, and delay that by over 100 K. Growth counts as self-limited at 275 °C in r²SCAN+rVV10, though it's unlimited at a lower temperature. Only thresholds tell the two apart, so it may still rise in step with the dose. ", "rev-vdW-DF2": {"°C": [100, 200, 250, 300, 400], "Ni in a cycle": [0.025, 0, 260], "Al in a cycle": [0.0063, 0, 2.7, 22, 70, 22], "Ni from the precursor alone, with no sink for its carbon": [0, 0, 0.32], "the same if its residues can form solids": [0.022, 0.021, 0.19], "Ni from the precursor alone, if its residues can form solids, and its carbon graphite, with no barrier": [0.022, 0.021, 0.19], "atoms from Al(CH3)2Cl alone, in one dose after a long exposure of the clean face": [0, 0, 0, 0, 0.43, 3.4, 31], "still_changing_in_the_last_cycle": "50, 100, 250 to 275, 425 and 550 to 625 °C"}, "r²SCAN+rVV10": {"°C": [100, 200, 250, 300, 400], "Ni in a cycle": [0.54, 0.31], "Al in a cycle": [0, 0.013, 33], "Ni from the precursor alone, with no sink for its carbon": [0.024, 0.0054, 0.0076], "the same if its residues can form solids": [0.02, 0.018, 0.0056], "Ni from the precursor alone, if its residues can form solids, and its carbon graphite, with no barrier": [0.02, 0.018, 0.0056], "atoms from Al(CH3)2Cl alone, in one dose after a long exposure of the clean face": [0, 0, 0, 0.078, 90, 450], "atoms a nm² in a cycle with longer doses of Ni(Me-amd)2": {"250 °C, where a longer dose's amounts are still changing": {"times as long": [1, 100], "Ni": [94], "Al": [27]}, "275 °C": {"times as long": [1, 100], "Ni": [14], "Al": [14]}}, "still_changing_in_the_last_cycle": "50 to 75, 125 to 175, 275, 325 to 400 and 500 to 525 °C", "earlier_cycles_that_did_grow_where_the_last_doesn't,_if_ten_or_more": {"75 °C": 13}, "C left in broken ligands by its first dose": [8.4]}, "optB88-vdW": {"°C": [100, 200, 250, 300, 400], "Ni in a cycle": [0, 0.18, 1300, 220], "Al in a cycle": [0.069, 0, 0.12, 2.1, 21, 6.1], "Ni from the precursor alone, with no sink for its carbon": [0.39, 0.014, 0, 0], "the same if its residues can form solids": [0.016, 0.013, 0.023], "Ni from the precursor alone, if its residues can form solids, and its carbon graphite, with no barrier": [220, 0.016, 0.017, 0.37], "atoms from Al(CH3)2Cl alone, in one dose after a long exposure of the clean face": [0, 0, 0, 0, 0.48, 3.9, 21], "still_changing_in_the_last_cycle": "100 to 125, 200, 375 to 425 and 625 °C", "earlier_cycles_that_did_grow_where_the_last_doesn't,_if_ten_or_more": {"375 °C": 20}, "where_the_layer_swings_from_cycle_to_cycle_so_that_the_last_ones'_mean_is_given": "600 °C", "C left in broken ligands by its first dose": [6.6]}, "RPBE": {"outcomes": {"50 °C": "no growth of NiAl, with solid C favoured", "75 to 100 °C": "unlimited growth, off the film's composition, with solid C favoured", "125 to 225 °C": "no growth of NiAl, with solid C favoured", "250 to 300 °C": "unlimited growth, off the film's composition, with solid C favoured", "325 to 425 °C": "unlimited growth, off the film's composition", "450 to 550 °C": "unlimited growth, off the film's composition, with solid C favoured", "575 to 650 °C": "unlimited growth, off the film's composition, with solid C favoured; a dose converts or removes nearly all of the main solid within reach, so the amounts may depend on that assumed depth; the precursor by itself deposits more if its residues can form Ni3C (which is unstable to its elements at 300 °C, and so stands for an impure film)"}, "°C": [100, 200, 250, 300, 400], "Ni in a cycle": [3.1, 0, 0.053, 4700, 8600, 24000], "Al in a cycle": [0, 0, 0.059, 51, 300, 1700], "Ni from the precursor alone, with no sink for its carbon": [3.0, 70, 1100, 54, 890], "Ni from the precursor alone, if its residues can form solids, and its carbon graphite, with no barrier": [3.0, 70, 1100], "atoms from Al(CH3)2Cl alone, in one dose after a long exposure of the clean face": [0.012, 0, 0, 0.064, 3.7, 29], "still_changing_in_the_last_cycle": "125, 200 to 225 and 275 to 325 °C", "earlier_cycles_that_did_grow_where_the_last_doesn't,_if_ten_or_more": {"125 °C": 89, "150 °C": 18, "200 °C": 37}, "C left in broken ligands by its first dose": [6.3, 2.1, 2.5, 4.6, 4.4, 3.4], "at_50_°C_where_the_cycles_give_no_growth": {"most_limiting_step": "CH2N* → HCN* + H*, in the dose and purge of Ni(Me-amd)2. Its barrier on the bare face is 0.72 eV. Made ten times faster both ways, it raises the growth a few cycles later from 0.1 to 0.24, the most of 16 tried that pile up no residue. Over the last 20 of 200 more cycles the mean growth is 0.26 with that haste, and 0.1 without."}}}, "one_simulated_cycle": {"about": "Cycle 100 of rev-vdW-DF2's simulation at 50 °C, on each nm². Only the largest amounts are given.", "doses": [{"dose": "Ni(Me-amd)2", "gases_given_off_less_taken_up": {"CH3CHNCH3(g)": 0.26, "H2(g)": 0.16, "CH4(g)": 0.028}, "left_after_its_purge": {"H*": 6.0, "CH3NH*": 5.7, "Cl*": 4.1, "NiCl2*": 1.9, "CH3*": 1.1}, "change_in_solids": {"Ni(s)": 0.15}}, {"dose": "Al(CH3)2Cl", "gases_given_off_less_taken_up": {"Al(CH3)Cl2(g)": 1.1, "Al(CH3)3(g)": 1.1, "H2(g)": 0.19, "HCN(g)": 0.13, "CH3CHNCH3(g)": 0.11}, "left_after_its_purge": {"H*": 5.8, "CH3NH*": 5.6, "Cl*": 4.1, "NiCl2*": 1.9, "CH3*": 1.1}, "change_in_solids": {"Ni(s)": 0.025}}, {"dose": "H2", "gases_given_off_less_taken_up": {"H2(g)": -0.15, "CH3CHNCH3(g)": 0.06, "HCN(g)": 0.024}, "left_after_its_purge": {"H*": 6.0, "CH3NH*": 5.7, "Cl*": 4.1, "NiCl2*": 1.9, "CH3*": 1.1}, "change_in_solids": {"Ni(s)": 0.026}}], "atoms_still_piling_up_in_each_cycle": {"Ni": 0.014, "N": 0.011}}, "simulated_window_up_to_400_°C": {"rev-vdW-DF2": "none", "r²SCAN+rVV10": "none", "optB88-vdW": "none", "RPBE": "none", "agreement": "No functional has one.", "rev-vdW-DF2, if every adsorbate crowds every other": "none", "rev-vdW-DF2, if the steps whose tops weren't found have no barrier": "none", "rev-vdW-DF2, if a metal atom can join or leave the film with one halogen, as at a kink": "none", "self-limited growth, without the window's other conditions": {"rev-vdW-DF2": "none", "r²SCAN+rVV10": "275 °C", "optB88-vdW": "none", "RPBE": "none"}}}